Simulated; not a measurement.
{"material": "HfMo₂ on AlGaSb₂(110)", "family": "metallic compounds on III–V and II–VI semiconductors", "design": {"semiconductor": "AlGaSb2", "face": "(110)", "contact": "HfMo2"}, "name": "HfMo₂ on AlGaSb₂(110)", "semiconductor": "AlGaSb2", "semiconductor_face": "(110)", "contact": "HfMo2", "contact_structure": "relaxed from COD 1522747", "contact_space_group": "Fd-3m", "spin": "none, so any magnetic order is left out", "terminating_element": null, "segregated_element": null, "method": "Periodic cells of alternating semiconductor and contact, each with two interfaces and its own orientation of the contact, which takes the strain. The learned potential PET-MAD chose each cell's endings and arrangement. Our DFT code then relaxed all but the semiconductor's middle in r²SCAN (PAW, 480 eV). A barrier joins r²SCAN's Fermi level to the bulk's HSE06 band edges through the electrostatic potential in that middle, with spin–orbit coupling in the valence edge. It and the interface energy are means of the cell's two interfaces. The interface energy is against the bulk semiconductor and the strained contact, whose strain energy is the learned potential's, at the chemical potentials given, which are in the middle of any range that is left free, and against the pure element for any added atoms. That with no reservoir has each cell at the potentials that favour it least, of those that the two crystals allow with the difference between the two mixed elements held as given. A relaxation has settled once its forces are under 0.12 eV/Å and the next step promises under 0.03 eV, or once they are under 0.35 eV/Å and two steps have gained under 0.03 eV.", "check_against_measurements": {"summary": "This method failed its comparison with measurements on such contacts. Against 47 published barriers of cleanly laid contacts on III–V crystals, nearly all pure metals and two on an antimony-covered face, it was 0.30 eV off (root mean square), and 0.19 eV too low on average. The difference between two contacts on one crystal was 0.22 eV off, which is worse than the 0.17 eV of predicting none, though the difference between two semiconductors under one metal did beat that. These compounds, the ordered alloys and interface energies are unchecked. So these values are this method's, and aren't known to be a real contact's.", "properties": {}}, "notes": ["every interface is clean and at 0 K; the search lets the outer 3 to 4 Å of each crystal mix, which for a reactive metal can take up most or all of the contact, as that may be only 11 Å thick", "the search is short and can miss the lowest arrangement, and the barriers have no image lowering or band bending", "the k-mesh is shifted to leave out the zone's centre, so states at a band's very edge aren't sampled; a negative barrier means that the Fermi level lies in the band, and its size is rough", "VASP supplied the band edges' small steps from the k-mesh to the true extrema, and the spin–orbit shift", "the two mixed elements' chemical potentials differ as the energies of formation of AlSb and GaSb do, or as nearly as the contact allows", "AlGaSb₂ is an ordered crystal, which stands for the alloy with equal parts", "a parent compound's calculated gap is 0.2 to 0.4 eV too narrow, so this crystal's is probably narrower than the real alloy's"], "caution": "Some of these results are doubtful; see the notes after them.", "electron_barrier_eV": 0.19, "hole_barrier_eV": 0.65, "hse06_band_gap_eV": 0.85, "interface_energy_J_per_m2": 0.51, "interface_energy_with_no_reservoir_J_per_m2": 0.7, "values_are": "means over the cells", "cells_without_a_result": 0, "barrier_standard_error_eV": 0.14, "barrier_standard_error_is": "from the 0.14 eV by which such a contact's cells usually scatter", "chemical_potentials_against_the_elements_eV": {"Al": -0.3, "Ga": -0.23, "Sb": -0.23, "Hf": -0.25, "Mo": -0.13}, "cells": [{"contact_face": "(110)", "contact_strains_percent": [0.0, -0.2], "area_angstrom2": 80.4, "formula": "Al18Ga17Hf26Mo39Sb36", "electron_barrier_eV": 0.19, "hole_barrier_eV": 0.65, "interface_energy_J_per_m2": 0.51, "rough_electron_barriers_at_the_semiconductors_upper_and_lower_faces_from_the_field_in_its_middle_eV": [0.11, 0.27], "k_mesh": [4, 4, 1], "largest_force_eV_per_angstrom": 0.082, "relaxation_settled": true, "thickest_mixed_layer_angstrom": 2.7, "contact_atoms": 65, "contact_atoms_over_3.6_angstrom_from_the_semiconductors": 35, "structure_from_the_learned_potential": {"lattice_angstrom": [[4.358, 6.152, 0.0], [-8.716, 6.152, 0.0], [-2.351, 4.685, 38.87]], "species": ["Hf", "Hf", "Mo", "Mo", "Mo", "Mo", "Hf", "Hf", "Mo", "Mo", "Mo", "Mo", "Sb", "Hf", "Hf", "Hf", "Hf", "Mo", "Mo", "Hf", "Ga", "Ga", "Al", "Sb", "Sb", "Hf", "Al", "Sb", "Sb", "Sb", "Al", "Sb", "Sb", "Ga", "Ga", "Sb", "Ga", "Sb", "Al", "Sb", "Al", "Sb", "Al", "Ga", "Sb", "Ga", "Sb", "Ga", "Sb", "Sb", "Al", "Sb", "Al", "Sb", "Al", "Ga", "Sb", "Ga", "Sb", "Ga", "Sb", "Sb", "Al", "Sb", "Al", "Sb", "Al", "Ga", "Sb", "Ga", "Sb", "Ga", "Sb", "Sb", "Sb", "Al", "Sb", "Al", "Al", "Ga", "Ga", "Ga", "Sb", "Sb", "Sb", "Sb", "Sb", "Al", "Sb", "Mo", "Mo", "Hf", "Hf", "Hf", "Hf", "Al", "Al", "Mo", "Mo", "Mo", "Mo", "Hf", "Hf", "Hf", "Mo", "Mo", "Hf", "Mo", "Mo", "Mo", "Mo", "Mo", "Mo", "Mo", "Mo", "Mo", "Hf", "Hf", "Hf", "Hf", "Mo", "Mo", "Mo", "Mo", "Mo", "Mo", "Mo", "Mo", "Hf", "Hf", "Hf", "Hf", "Mo", "Mo", "Mo", "Mo"], "cartesian_positions_angstrom": [[0.75, 1.367, -15.611], [-0.385, 4.467, -15.582], [-4.117, 10.629, -15.574], [2.356, 5.99, -15.548], [-1.976, 9.08, -15.51], [0.132, 7.513, -15.503], [-4.699, 7.527, -15.505], [-3.618, 4.433, -15.428], [2.49, 3.754, -14.217], [-6.327, 5.243, -14.196], [-2.033, 6.726, -14.154], [-2.126, 2.062, -14.159], [0.202, 2.888, -13.122], [-3.566, 9.078, -12.963], [4.051, 5.996, -12.967], [0.634, 5.916, -12.939], [-0.424, 9.098, -12.834], [-6.281, 7.58, -12.825], [-4.153, 5.976, -12.626], [-2.033, 4.383, -12.298], [-1.867, 7.06, -11.647], [-6.581, 5.213, -11.646], [2.575, 3.881, -11.582], [2.15, 7.623, -11.369], [-4.763, 7.746, -10.523], [0.845, 1.676, -10.412], [-2.066, 9.096, -10.058], [-4.18, 4.591, -10.014], [0.284, 4.69, -9.996], [-4.194, 11.066, -9.847], [-1.879, 3.245, -9.46], [-6.537, 7.807, -7.712], [-2.165, 7.733, -7.713], [-0.046, 6.113, -7.684], [-4.377, 6.176, -7.655], [2.146, 7.646, -7.529], [0.058, 0.148, -7.461], [-4.358, 4.62, -5.448], [-2.179, 9.228, -5.448], [-4.358, 10.772, -5.448], [2.179, 3.076, -5.448], [0.0, 4.62, -5.448], [-2.179, 3.076, -5.448], [-4.358, 6.152, -3.269], [-2.179, 7.684, -3.269], [4.358, 6.152, -3.269], [-6.537, 7.684, -3.269], [0.0, 6.152, -3.269], [2.179, 7.684, -3.269], [-4.358, 4.62, -1.09], [-2.179, 9.228, -1.09], [-4.358, 10.772, -1.09], [2.179, 3.076, -1.09], [0.0, 4.62, -1.09], [-2.179, 3.076, -1.09], [-4.358, 6.152, 1.09], [-2.179, 7.684, 1.09], [4.358, 6.152, 1.09], [-6.537, 7.684, 1.09], [0.0, 6.152, 1.09], [2.179, 7.684, 1.09], [-4.358, 4.62, 3.269], [-2.179, 9.228, 3.269], [-4.358, 10.772, 3.269], [2.179, 3.076, 3.269], [0.0, 4.62, 3.269], [-2.179, 3.076, 3.269], [-4.358, 6.152, 5.448], [-2.179, 7.684, 5.448], [4.358, 6.152, 5.448], [-6.537, 7.684, 5.448], [0.0, 6.152, 5.448], [2.179, 7.684, 5.448], [-4.34, 10.739, 7.545], [0.01, 4.592, 7.591], [-2.205, 3.093, 7.61], [-4.383, 4.582, 7.653], [-2.18, 9.179, 7.649], [-6.51, 9.194, 7.673], [0.082, 0.252, 9.451], [0.016, 6.165, 9.715], [-4.465, 6.012, 9.901], [-2.144, 1.693, 9.918], [-2.337, 7.735, 9.978], [-6.448, 7.778, 10.018], [0.108, 3.95, 11.294], [-4.523, 10.789, 11.334], [-0.079, 8.115, 11.498], [-4.356, 4.608, 12.424], [-2.16, 2.917, 12.55], [-6.712, 6.026, 12.591], [-2.64, 9.111, 12.768], [-1.588, 6.026, 12.77], [1.696, 6.074, 12.793], [-6.158, 9.034, 12.797], [-0.048, 1.426, 12.964], [-4.46, 6.921, 13.909], [0.016, 8.354, 14.012], [-4.331, 11.398, 14.052], [-0.033, 3.792, 14.055], [-2.199, 7.582, 15.298], [-5.983, 4.542, 15.33], [-7.075, 7.576, 15.362], [-2.709, 4.526, 15.344], [2.203, 4.515, 15.372], [-4.332, 9.116, 15.367], [-1.625, 1.443, 15.391], [0.009, 6.066, 15.37], [0.026, 8.385, 16.671], [-4.334, 11.451, 16.73], [0.014, 3.762, 16.706], [-4.33, 6.84, 16.636], [-2.163, 3.002, 18.0], [-6.496, 6.066, 17.994], [-4.344, 4.543, 17.976], [0.03, 1.449, 18.022], [-5.975, 9.139, 18.05], [-1.621, 6.073, 18.018], [1.657, 6.069, 18.049], [-2.696, 9.15, 18.018], [-4.347, 6.829, 19.371], [0.018, 3.76, 19.348], [0.017, 8.381, 19.328], [-4.336, 11.442, 19.37], [-2.164, 7.608, 20.675], [2.203, 4.518, 20.726], [-4.348, 9.13, 20.709], [0.028, 6.069, 20.686], [-1.611, 1.444, 20.672], [-5.984, 4.525, 20.666], [-2.707, 4.534, 20.647], [-7.062, 7.609, 20.692], [-4.342, 11.435, 22.039], [0.022, 8.384, 21.982], [-4.362, 6.826, 22.017], [0.034, 3.761, 22.001]]}, "structure_relaxed_in_r2scan": {"lattice_angstrom": [[4.358, 6.152, 0.0], [-8.716, 6.152, 0.0], [-2.312, 4.673, 38.904]], "species": ["Hf", "Hf", "Mo", "Mo", "Mo", "Mo", "Hf", "Hf", "Mo", "Mo", "Mo", "Mo", "Sb", "Hf", "Hf", "Hf", "Hf", "Mo", "Mo", "Hf", "Ga", "Ga", "Al", "Sb", "Sb", "Hf", "Al", "Sb", "Sb", "Sb", "Al", "Sb", "Sb", "Ga", "Ga", "Sb", "Ga", "Sb", "Al", "Sb", "Al", "Sb", "Al", "Ga", "Sb", "Ga", "Sb", "Ga", "Sb", "Sb", "Al", "Sb", "Al", "Sb", "Al", "Ga", "Sb", "Ga", "Sb", "Ga", "Sb", "Sb", "Al", "Sb", "Al", "Sb", "Al", "Ga", "Sb", "Ga", "Sb", "Ga", "Sb", "Sb", "Sb", "Al", "Sb", "Al", "Al", "Ga", "Ga", "Ga", "Sb", "Sb", "Sb", "Sb", "Sb", "Al", "Sb", "Mo", "Mo", "Hf", "Hf", "Hf", "Hf", "Al", "Al", "Mo", "Mo", "Mo", "Mo", "Hf", "Hf", "Hf", "Mo", "Mo", "Hf", "Mo", "Mo", "Mo", "Mo", "Mo", "Mo", "Mo", "Mo", "Mo", "Hf", "Hf", "Hf", "Hf", "Mo", "Mo", "Mo", "Mo", "Mo", "Mo", "Mo", "Mo", "Hf", "Hf", "Hf", "Hf", "Mo", "Mo", "Mo", "Mo"], "cartesian_positions_angstrom": [[0.727, 1.382, -15.617], [-0.422, 4.469, -15.58], [-4.164, 10.634, -15.584], [2.33, 6.018, -15.571], [-2.002, 9.071, -15.508], [0.117, 7.525, -15.515], [-4.749, 7.523, -15.5], [-3.651, 4.443, -15.422], [2.486, 3.767, -14.232], [-6.344, 5.255, -14.208], [-2.062, 6.67, -14.143], [-2.167, 2.047, -14.14], [0.192, 2.891, -13.1], [-3.572, 9.04, -13.002], [4.058, 5.987, -12.978], [0.645, 5.955, -12.964], [-0.452, 9.096, -12.824], [-6.322, 7.545, -12.918], [-4.138, 5.955, -12.641], [-2.014, 4.37, -12.261], [-1.83, 7.032, -11.601], [-6.598, 5.194, -11.668], [2.603, 3.88, -11.57], [2.187, 7.581, -11.324], [-4.752, 7.772, -10.608], [0.872, 1.674, -10.411], [-2.116, 9.079, -10.084], [-4.185, 4.521, -10.003], [0.265, 4.717, -10.064], [-4.193, 11.112, -9.814], [-1.873, 3.223, -9.43], [-6.523, 7.823, -7.69], [-2.168, 7.716, -7.721], [-0.023, 6.103, -7.711], [-4.392, 6.162, -7.677], [2.17, 7.639, -7.494], [0.091, 0.18, -7.435], [-4.358, 4.62, -5.448], [-2.179, 9.228, -5.448], [-4.358, 10.772, -5.448], [2.179, 3.076, -5.448], [0.0, 4.62, -5.448], [-2.179, 3.076, -5.448], [-4.358, 6.152, -3.269], [-2.179, 7.684, -3.269], [4.358, 6.152, -3.269], [-6.537, 7.684, -3.269], [0.0, 6.152, -3.269], [2.179, 7.684, -3.269], [-4.358, 4.62, -1.09], [-2.179, 9.228, -1.09], [-4.358, 10.772, -1.09], [2.179, 3.076, -1.09], [0.0, 4.62, -1.09], [-2.179, 3.076, -1.09], [-4.358, 6.152, 1.09], [-2.179, 7.684, 1.09], [4.358, 6.152, 1.09], [-6.537, 7.684, 1.09], [0.0, 6.152, 1.09], [2.179, 7.684, 1.09], [-4.358, 4.62, 3.269], [-2.179, 9.228, 3.269], [-4.358, 10.772, 3.269], [2.179, 3.076, 3.269], [0.0, 4.62, 3.269], [-2.179, 3.076, 3.269], [-4.358, 6.152, 5.448], [-2.179, 7.684, 5.448], [4.358, 6.152, 5.448], [-6.537, 7.684, 5.448], [0.0, 6.152, 5.448], [2.179, 7.684, 5.448], [-4.346, 10.728, 7.521], [-0.004, 4.63, 7.614], [-2.222, 3.107, 7.624], [-4.407, 4.586, 7.629], [-2.189, 9.156, 7.676], [-6.526, 9.194, 7.698], [0.049, 0.242, 9.419], [-0.025, 6.194, 9.761], [-4.496, 5.979, 9.908], [-2.163, 1.704, 9.918], [-2.391, 7.76, 10.034], [-6.476, 7.751, 10.03], [0.133, 3.986, 11.286], [-4.474, 10.801, 11.335], [-0.079, 8.181, 11.455], [-4.326, 4.644, 12.409], [-2.144, 2.927, 12.6], [-6.685, 6.029, 12.641], [-2.611, 9.117, 12.775], [-1.538, 6.058, 12.781], [1.723, 6.108, 12.772], [-6.134, 9.037, 12.802], [-0.04, 1.432, 12.937], [-4.472, 6.914, 13.942], [0.042, 8.393, 13.988], [-4.327, 11.435, 14.058], [-0.003, 3.796, 14.046], [-2.179, 7.598, 15.282], [-5.968, 4.538, 15.3], [-7.065, 7.583, 15.363], [-2.685, 4.514, 15.337], [2.208, 4.518, 15.37], [-4.348, 9.114, 15.349], [-1.624, 1.469, 15.367], [0.033, 6.09, 15.362], [0.036, 8.378, 16.668], [-4.331, 11.448, 16.708], [0.022, 3.754, 16.694], [-4.343, 6.834, 16.649], [-2.149, 2.999, 18.009], [-6.504, 6.062, 17.998], [-4.338, 4.531, 17.992], [0.032, 1.454, 18.028], [-5.97, 9.132, 18.029], [-1.617, 6.07, 17.995], [1.659, 6.069, 18.029], [-2.705, 9.134, 17.995], [-4.338, 6.824, 19.362], [0.034, 3.763, 19.355], [0.027, 8.39, 19.341], [-4.33, 11.446, 19.366], [-2.162, 7.609, 20.677], [2.208, 4.518, 20.72], [-4.34, 9.138, 20.709], [0.032, 6.074, 20.682], [-1.603, 1.445, 20.695], [-5.982, 4.525, 20.677], [-2.696, 4.539, 20.665], [-7.056, 7.6, 20.716], [-4.326, 11.43, 22.054], [0.024, 8.386, 21.989], [-4.352, 6.824, 22.023], [0.036, 3.756, 22.013]]}}], "notes_on_the_results": {"notes": ["at electron barriers under 0.15 eV the Fermi level is inside r²SCAN's own conduction band, whose electrons may hold the barrier up", "in its cell the two crystals have mixed, so the interface isn't abrupt: the barrier there is that of the mixed layer found, and not of the contact's own crystal and face, and the interface energy includes the heat of that reaction, as far as this thin cell and short search let it go", "the search could add or remove atoms at the chemical potentials given, as if from a reservoir, and the interface energy includes what that gained; had the two crystals been their only source, with pure elements left over or the alloy's proportions shifted, the same cells would give 0.70 J/m², or less if those elements reacted in turn"]}, "run_times": ["structure search with the learned potential PET-MAD (136 atoms): 870 s on 16 vCPUs (AMD EPYC).", "r²SCAN relaxation in our DFT code (136 atoms): 291 s on 16 vCPUs (Intel Xeon).", "r²SCAN single point in our DFT code (136 atoms): 474 s on 60 vCPUs (AMD EPYC)."]}